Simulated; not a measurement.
{"formula": "YbClF", "space_group": "P4/nmm", "property": "refractive index and optical absorption", "method": {"name": "r²SCAN with spin–orbit coupling, by independent particles, with the shift that would give HSE06's gap without the coupling, and without excitons, local fields or phonons", "program": "dft", "known_error": "We have no test on compounds of ytterbium, and in our tests on 54 other crystals with direct gaps over 1.2 eV, it missed the refractive index measured below the gap by 3% on average."}, "notes": ["Each transition is smeared by 0.1 eV, which limits how well an onset is placed.", "HSE06 puts ytterbium's filled 4f levels too high, so a gap that starts from them is too narrow, and far too narrow with the coupling.", "The remaining notes are on the crystal's structure and ground state.", "r²SCAN binds trivalent Yb too weakly, by about 0.6 eV for each Yb atom beyond its usual error, and divalent YbCl₂ by 0.4, in our tests against measurement.", "r²SCAN puts ytterbium's filled 4f states too high, so the real gap may be much wider than r²SCAN's.", "With spin–orbit coupling a gap in r²SCAN is usually too narrow, so it needn't be nearer the real one than the gap without."], "caution": "Some of these results are doubtful; see the notes after them.", "values": {"refractive_index_at_long_wavelengths": 1.91, "electronic_permittivity": 3.63, "refractive_index_at_589_nm": 1.98, "refractive_index_at_589_nm_by_polarisation": {"across c": 2.02, "along c": 1.89}, "birefringence_at_long_wavelengths": 0.095, "birefringence_at_589_nm": 0.131, "abbe_number": 12, "onset_of_direct_absorption_at_1_per_μm_eV": 2.81, "onset_above_band_gap_eV": 0.03, "onset_of_direct_absorption_at_10_per_μm_eV": 4.05, "direct_absorption_at_589_nm_per_μm": 0, "efficiency_of_an_ideal_solar_cell_0.5_μm_thick_by_direct_absorption_percent": 6.8}, "structure": {"origin_choice": 2, "cell": {"a": 3.883, "c": 6.83}, "sites": [["Yb", "2c", 0.25, 0.25, 0.2045], ["Cl", "2c", 0.25, 0.25, 0.6445], ["F", "2a", 0.75, 0.25, 0]], "relaxed_in": "r²SCAN", "starting_structure": "a calculated one from the Materials Project"}, "ground_state": {"method": "r²SCAN", "program": "dft", "energy_above_hull_meV_per_atom": 0, "magnetic_order": "none"}, "notes_on_the_results": {"notes": ["The shift to HSE06's gap, of 2.26 eV, is probably set by d or f levels. It would then be false for the other transitions, and this spectrum far from the real one.", "Every transition is moved up by 2.26 eV, which without the coupling would make the least direct gap 3.25 eV, as in HSE06. The coupling narrows r²SCAN's least direct gap by 0.47 eV, to 0.52 eV, which the shift makes 2.78 eV. It narrows r²SCAN's band gap by 0.45 eV, and the same change turns the 3.24 eV in HSE06 into 2.78 eV.", "Some polarisation reaches 1 per μm at 2.80 eV, and at 2.91 eV all of them do, a spread of 0.12 eV. By axis, it is first reached at 2.80 eV across c and 2.91 eV along c.", "Up to 10 eV, the mean ε₂, smoothed, has peaks of 1.1 at 3.3 eV, 1.8 at 4.3 eV and 2.0 at 5.7 eV.", "Sunlight (AM1.5G) offers 3.2 mA/cm² above the band gap of 2.78 eV, of which a film 500 nm thick on a mirror, with no reflection at its front, absorbs 3.0. With only the radiative loss of a perfect absorber with that gap, a film's efficiency would be 6.8%. That is as uncertain as the absorption near the edge.", "Without the coupling, by the same functional and shift, absorption would reach 1 per μm at 3.29 eV, which is 0.05 eV above its band gap of 3.24 eV; the spread between polarisations would be 0.14 eV; the index at 589 nm would be 1.91; the Abbe number would be 22.6; a film's efficiency would be 2.2%.", "The shift exceeds the unshifted direct gap with the coupling, so the strength of the absorption near the edge is uncertain. r²SCAN misplaces the f levels of Yb, so the transitions from or to them are unreliable.", "HSE06's own gap with the coupling is 2.61 eV, where this spectrum takes 2.78."]}, "run_times": {"this_property": ["r²SCAN single point (6 atoms, 100 k-points): 3 s on 4 vCPUs (AMD EPYC).", "HSE06 single point with band energies (6 atoms, 144 k-points, bands at 2 k-points): 36 s on 16 vCPUs (AMD EPYC).", "r²SCAN+SOC single point with band energies (6 atoms, 150 k-points, with a search for the band edges over many further k-points): 45 s on 16 vCPUs (AMD EPYC).", "r²SCAN+SOC single point with independent-particle optics (6 atoms, 432 k-points, 27,648-point k-mesh for the optics, 64 empty bands): 14 min on 32 vCPUs (AMD EPYC).", "r²SCAN single point with independent-particle optics (6 atoms, 432 k-points, 27,648-point k-mesh for the optics, 32 empty bands): 2.6 min on 16 vCPUs (Intel Xeon).", "r²SCAN single point with independent-particle optics (6 atoms, 294 k-points, 32 empty bands): 1.8 min on 4 vCPUs (AMD EPYC).", "Together these used 8.6 vCPU-hours."]}}